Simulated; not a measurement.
{"series": "Hdmpd* → dmpd* + H* (dmpd is 2,4-dimethylpentadienyl, C7H11) (Hdmpd is 2,4-dimethyl-1,3-pentadiene, C7H12), on the clean faces of conductors", "what_changes": "the face", "about": "These values are gathered from the members' own records, and the series may have further members that aren't given here. A pair of members is compared in the methods that have both. The methods disagree on it if two put it in opposite orders, each by more than any stated margin, and it's otherwise too close to tell if one is within that margin. Signs are counted likewise. A percentage is null where the mean size is within the margin. Agreement between methods doesn't show that they're right.", "quantities": [{"quantity": "the reaction's energy, in eV", "methods_and_checks": ["Plane-wave PAW DFT. rev-vdW-DF2 made the structures and vibrations, from starts that learned potentials proposed, and r²SCAN+rVV10, optB88-vdW and RPBE are single points on those structures. optB88-vdW is close kin to rev-vdW-DF2, so their agreement shows little, and RPBE has no dispersion, so it binds large fragments too weakly. A star marks what is adsorbed. Each fragment is alone in its cell on a clean face, where a film that grows is crowded and rough. Energies are electronic, with no zero-point energy unless they say so. Against 9 binding energies of H, O and small molecules on Ru, Rh and Ir, derived from measurements, the mean absolute error was 0.33 eV (29% of the mean size) in rev-vdW-DF2, 0.49 (43%) in r²SCAN+rVV10, 0.33 (29%) in optB88-vdW and 0.29 (25%) in RPBE. In rev-vdW-DF2, all of them were too strong. RPBE's error is mostly that of NH₃ and two alkanes, which it binds too weakly or not at all. In rev-vdW-DF2, 7 differences between them of over 0.2 eV (0.61 on average) were 25% off, and 100% had the right sign. So rev-vdW-DF2 missed our pass mark (0.2 eV and 25%, with differences under 50% off and 85% right in sign). Trends between faces are barely tested. No measured case had a halogen, a precursor or a large ligand, or was on Mo or a compound."], "members": [{"member": "Ru(0001)", "rev-vdW-DF2": -0.56, "r²SCAN+rVV10": -0.64, "optB88-vdW": -0.4, "RPBE": -0.37}, {"member": "Ru(10-11)", "rev-vdW-DF2": -0.61, "r²SCAN+rVV10": -0.73, "optB88-vdW": -0.41, "RPBE": -0.35}, {"member": "Ru(10-15)", "rev-vdW-DF2": -0.65, "r²SCAN+rVV10": -0.75, "optB88-vdW": -0.56, "RPBE": -0.43}], "agreement": {"margin": 0.05, "all methods but RPBE": {"on_each_member's_sign": {"agree": 3, "disagree": 0}, "on_each_pair's_order": {"agree": 1, "disagree": 0, "too_close_to_tell": 2}}, "all methods": {"on_each_member's_sign": {"agree": 3, "disagree": 0}, "on_each_pair's_order": {"agree": 1, "disagree": 0, "too_close_to_tell": 2}}, "r²SCAN+rVV10 against rev-vdW-DF2": {"on_each_member's_sign": {"agree": 3, "disagree": 0}, "on_each_pair's_order": {"agree": 1, "disagree": 0, "too_close_to_tell": 2}, "mean_difference": -0.1, "mean_absolute_difference_as_percent_of_the_mean_size": 16.5, "mean_absolute_difference_in_changes_between_members_as_percent_of_their_mean_size": 44.4}, "optB88-vdW against rev-vdW-DF2": {"on_each_member's_sign": {"agree": 3, "disagree": 0}, "on_each_pair's_order": {"agree": 1, "disagree": 0, "too_close_to_tell": 2}, "mean_difference": 0.15, "mean_absolute_difference_as_percent_of_the_mean_size": 24.7, "mean_absolute_difference_in_changes_between_members_as_percent_of_their_mean_size": 122.2}, "RPBE against rev-vdW-DF2": {"on_each_member's_sign": {"agree": 3, "disagree": 0}, "on_each_pair's_order": {"agree": 1, "disagree": 0, "too_close_to_tell": 2}, "mean_difference": 0.223, "mean_absolute_difference_as_percent_of_the_mean_size": 36.8, "mean_absolute_difference_in_changes_between_members_as_percent_of_their_mean_size": 77.8}}}, {"quantity": "the barrier, as the rise from the reactants to the highest of them, the top and the products, in eV", "methods_and_checks": ["Plane-wave PAW DFT. rev-vdW-DF2 made the structures and vibrations, from starts that learned potentials proposed, and r²SCAN+rVV10, optB88-vdW and RPBE are single points on those structures. optB88-vdW is close kin to rev-vdW-DF2, so their agreement shows little, and RPBE has no dispersion, so it binds large fragments too weakly. A star marks what is adsorbed. Each fragment is alone in its cell on a clean face, where a film that grows is crowded and rough. Energies are electronic, with no zero-point energy unless they say so. Against 15 barriers of small molecules on Ru, Rh, Ir and NiAl, derived from measurements (three are those of functionals that match molecular beams, one of them RPBE), the mean absolute error was 0.41 eV (46% of the mean size) in rev-vdW-DF2, 0.50 (55%) in r²SCAN+rVV10, 0.35 (39%) in optB88-vdW and 0.16 (18%) in RPBE. On average rev-vdW-DF2 put the 7 from the gas 0.56 eV (77%) too low, the 5 splittings on the surface 0.29 eV (31%) too low and the 3 recombinations 0.28 eV (22%) too high. In rev-vdW-DF2, 29 differences between them of over 0.2 eV (0.87 on average) were 58% off, and 86% had the right sign. So rev-vdW-DF2 missed our pass mark (0.2 eV and 25%, with differences under 50% off and 85% right in sign). RPBE met it. Trends between faces are barely tested. No measured case had a halogen, a precursor or a large ligand, or was on Mo or a silicide."], "members": [{"member": "Ru(0001)", "rev-vdW-DF2": 0.43, "r²SCAN+rVV10": 0.45, "optB88-vdW": 0.53, "RPBE": 0.53}, {"member": "Ru(10-11)", "rev-vdW-DF2": 0.38, "r²SCAN+rVV10": 0.35, "optB88-vdW": 0.46, "RPBE": 0.47}, {"member": "Ru(10-15)", "rev-vdW-DF2": 0.18, "r²SCAN+rVV10": 0.14, "optB88-vdW": 0.29, "RPBE": 0.36}], "agreement": {"margin": 0.05, "all methods but RPBE": {"on_each_member's_sign": {"agree": 3, "disagree": 0}, "on_each_pair's_order": {"agree": 2, "disagree": 0, "too_close_to_tell": 1}}, "all methods": {"on_each_member's_sign": {"agree": 3, "disagree": 0}, "on_each_pair's_order": {"agree": 2, "disagree": 0, "too_close_to_tell": 1}}, "r²SCAN+rVV10 against rev-vdW-DF2": {"on_each_member's_sign": {"agree": 3, "disagree": 0}, "on_each_pair's_order": {"agree": 2, "disagree": 0, "too_close_to_tell": 1}, "mean_difference": -0.0167, "mean_absolute_difference_as_percent_of_the_mean_size": 9.1, "mean_absolute_difference_in_changes_between_members_as_percent_of_their_mean_size": 24.0}, "optB88-vdW against rev-vdW-DF2": {"on_each_member's_sign": {"agree": 3, "disagree": 0}, "on_each_pair's_order": {"agree": 2, "disagree": 0, "too_close_to_tell": 1}, "mean_difference": 0.0967, "mean_absolute_difference_as_percent_of_the_mean_size": 29.3, "mean_absolute_difference_in_changes_between_members_as_percent_of_their_mean_size": 12.0}, "RPBE against rev-vdW-DF2": {"on_each_member's_sign": {"agree": 3, "disagree": 0}, "on_each_pair's_order": {"agree": 2, "disagree": 0, "too_close_to_tell": 1}, "mean_difference": 0.123, "mean_absolute_difference_as_percent_of_the_mean_size": 37.4, "mean_absolute_difference_in_changes_between_members_as_percent_of_their_mean_size": 36.0}}}]}